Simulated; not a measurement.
{"formula": "BrCl3F4", "space_group": "P-1", "property": "relaxed structure and formation energy", "method": {"name": "r²SCAN+rVV10", "program": "dft", "known_error": "On crystals of molecules or chains in our tests, it missed measured formation enthalpies by 0.07 eV per atom and volumes by 3% on average; but in 131 F-rich crystals, r²SCAN+rVV10, mostly without a U, made every volume smaller than the measured one, by 6% on average. Its competing phases and elements may have used any of our builds. Put on one zero, their energies agreed within 0.13 meV per atom in nine of ten, but about one magnetic run in fifty ended in another state."}, "notes": ["The hull is built from a list of measured and predicted phases of these elements, in the same method. Most of those were relaxed by a learned potential and then loosely by DFT, which in a few left the potential's cell as it was.", "The states at the Fermi level are averaged over about 0.1 eV.", "A label such as Cl1 counts that element's sites, in the structure's order.", "The formation energy is relative to solid Br₂, Cl₂ molecules and F₂ molecules.", "Our list of phases has no other structure of this formula, so none was compared."], "caution": "Some of these results are doubtful; see the notes after them.", "structure": {"cell": {"a": 4.478, "b": 8.281, "c": 9.81, "alpha": 115.4, "beta": 91.8, "gamma": 92.69}, "sites": [["Br", "2i", 0.1896, 0.335, 0.2666], ["Cl", "2i", 0.119, 0.5464, 0.9378], ["Cl", "2i", 0.2956, 0.0875, 0.7808], ["Cl", "2i", 0.5227, 0.21, 0.676], ["F", "2i", 0.1603, 0.1055, 0.1256], ["F", "2i", 0.2237, 0.5552, 0.4254], ["F", "2i", 0.2472, 0.2509, 0.398], ["F", "2i", 0.3206, 0.6634, 0.7436]], "relaxed_in": "r²SCAN+rVV10", "before_relaxation": {"source": "a calculated one from the Alexandria database", "space_group": "P-1", "cell": {"a": 4.533, "b": 9.128, "c": 10.116, "alpha": 110.41, "beta": 93.5, "gamma": 91.94}, "sites": [["Br", "2i", 0.1793, 0.3338, 0.2593], ["Cl", "2i", 0.1165, 0.5424, 0.9381], ["Cl", "2i", 0.256, 0.0856, 0.7683], ["Cl", "2i", 0.491, 0.2041, 0.674], ["F", "2i", 0.1469, 0.1301, 0.1357], ["F", "2i", 0.2148, 0.5318, 0.3936], ["F", "2i", 0.2447, 0.26, 0.3984], ["F", "2i", 0.3278, 0.6601, 0.7541]]}}, "values": {"formation_energy_eV_per_atom": -0.567, "energy_above_hull_meV_per_atom": 140, "cohesive_energy_eV_per_atom": 1.69, "band_gap_eV": 0.0, "states_at_fermi_level_per_eV_per_atom": 0.07, "unenhanced_sommerfeld_coefficient_mJ_per_K2_per_mol_of_atoms": 0.16, "density_g_per_cm3": 2.66, "volume_Å3_per_atom": 20.48, "magnetic_order": "none", "dimensions_of_bonding": 1, "is_polar": false, "nearest_neighbours_Å": {"Br–F": 1.73, "Cl–Cl": 2.0}, "neighbours": {"Br": "5 F (3 at 1.73 to 1.82 and 2 at 2.20 to 2.28 Å)", "Cl1, Cl2 and Cl3": "1 Cl at 2.00 to 2.01 Å", "F1, F2 and F3": "1 Br at 1.73 to 1.82 Å", "F4": "2 Br at 2.20 and 2.28 Å (175° apart)"}, "lowest_mixture_of_other_formulas": [{"formula": "Cl2", "space_group": "Cmce", "share_of_atoms": 0.375, "formation_energy_eV_per_atom": -0.207, "structure_is_from": "the Materials Project"}, {"formula": "BrF5", "space_group": "P-1", "share_of_atoms": 0.375, "formation_energy_eV_per_atom": -1.036, "structure_is_by_analogy": true}, {"formula": "BrF3", "space_group": "Cmc2_1", "share_of_atoms": 0.25, "formation_energy_eV_per_atom": -0.96, "structure_is_from": "the Materials Project"}], "energy_above_that_mixture_meV_per_atom": 140}, "notes_on_the_results": {"notes": ["DFT reaches this structure both by itself and after a learned potential has taken the relaxation's first steps. No distortion of lower symmetry was looked for, except any that an order of spins or orbitals brings, so the crystal may be unstable against one.", "Through its 5 F, Br shares corners with 2 Br (Br–F–Br 175°). That count leaves out Cl.", "The strongest bonds, judged by their lengths, form chains and separate Cl₂ groups, and the shortest contact between those is Cl–F at 2.64 Å.", "No moments survive from a start with parallel spins.", "Its electrons could fill whole bands, but these overlap the next by at least 1.57 eV.", "In our runs, under 1% of the halogen-rich crystals that began from a measured structure were metals without moments. So the real crystal may distort, split its valences or take moments, and have a gap, though HSE06 seldom opened one in such a metal's own structure."]}, "run_times": {"relaxation_and_ground_state": ["The learned potential PET-MAD, first guess at the structure, which DFT may not use (16 atoms): 14 s on 4 vCPUs (AMD EPYC).", "r²SCAN+rVV10 single point, 4 runs (16 atoms): from 8 s (72 k-points, light settings) to 15 s (36 k-points, spin-polarised) on 16 vCPUs (Intel Xeon), summing to 43 s.", "r²SCAN+rVV10 relaxation, 6 runs (16 atoms): from 11 s (54 k-points, 2 steps) to 64 s (112 k-points, 10 steps) on 16 vCPUs (Intel Xeon), summing to 2.5 min.", "r²SCAN+rVV10 single point with band energies (16 atoms, 160 k-points, bands at 394 k-points): 22 s on 16 vCPUs (Intel Xeon).", "Together these used 59 vCPU-minutes."]}}